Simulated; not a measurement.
{"formula": "Zn2InGa6", "space_group": "P4/mmm", "property": "orbital make-up of the electronic states", "method": {"name": "r²SCAN, with Löwdin's projections of the states", "program": "our DFT code", "known_error": "In our tests on 61 crystals, our DFT code and VASP agreed within 0.05 eV on a centre and 1 point on a share nine times in ten, but another choice of orbitals often changes a share by 10 to 60% of itself, and typically moves a centre by 0.1 eV, or by 0.3 for an early metal's d and 0.7 for a metal's p."}, "notes": ["Our DFT code projects the states on free atoms' orbitals, made orthogonal by Löwdin's method, and our own script averages over energy, so counts and shares are approximate.", "A shell's centre is the mean energy of the middle 80% of its filled states, over all its element's atoms, and its marks are the means around their 10% and 90% points. Its count includes its share of the bonds, so a formally empty shell has one too.", "In our tests against measurement (in arXiv:1505.05245 and arXiv:2007.11150), r²SCAN put the d states of Zn and Cd 1.6 to 3.2 eV too high.", "Energies are from the Fermi level, and states are counted down to −17 eV. A shell may have gaps between its marks, so its centre is a mean and needn't be a level. Weight in a distant band can pull a mark far out, and the centre too.", "Densities of states are of both spins, and are converged to about 5%, except beside narrow peaks and in dips. Those at the Fermi level are averaged over about 0.1 eV, so beside a steep edge they take in its tail.", "The rest of the states lies in shells that aren't named, such as most elements' outer s, or in no orbital, as between the atoms. Most metals' empty p shells aren't projected on, so their neighbours' counts and shares take in part of that weight.", "These states are calculated without spin–orbit coupling, which would split In 5p."], "values": {"filled_shells": {"Zn 3d": {"electrons_per_atom": 9.9, "centre_eV": -7.77, "lower_mark_eV": -8.1, "upper_mark_eV": -7.4}, "In 5s": {"electrons_per_atom": 1.6, "centre_eV": -4.52, "lower_mark_eV": -8.2, "upper_mark_eV": -1.2}, "In 5p": {"electrons_per_atom": 2.0, "centre_eV": -3.5, "lower_mark_eV": -8.0, "upper_mark_eV": -0.5}, "Ga 4s": {"electrons_per_atom": 1.2, "centre_eV": -5.49, "lower_mark_eV": -10.1, "upper_mark_eV": -1.2}, "Ga 4p": {"electrons_per_atom": 2.0, "centre_eV": -4.26, "lower_mark_eV": -9.2, "upper_mark_eV": -0.7}}, "states_at_the_fermi_level_per_eV_per_atom": 0.37, "mean_states_per_eV_per_atom_in_ranges_from_the_fermi_level": {"−1.5 to 0 eV": 0.36, "−0.3 to 0 eV": 0.37, "0 to 0.3 eV": 0.35, "0 to 1.5 eV": 0.36}, "shares_at_the_fermi_level_percent": {"Ga 4p": 51, "Ga 4s": 21, "In 5p": 13, "In 5s": 4, "Zn 3d": 1, "the rest": 11}, "states_at_the_fermi_level_per_eV_per_atom_of_its_element": {"Zn 3d": 0.011, "In 5s": 0.12, "In 5p": 0.42, "Ga 4s": 0.12, "Ga 4p": 0.29}}, "structure": {"cell": {"a": 3.923, "c": 10.726}, "sites": [["Zn", "2g", 0, 0, 0.1154], ["In", "1c", 0.5, 0.5, 0], ["Ga", "1b", 0, 0, 0.5], ["Ga", "1d", 0.5, 0.5, 0.5], ["Ga", "4i", 0, 0.5, 0.286]], "relaxed_in": "r²SCAN", "starting_structure": "a calculated one from the Alexandria database"}, "ground_state": {"method": "r²SCAN", "program": "our DFT code", "energy_above_hull_meV_per_atom": 117, "magnetic_order": "none"}, "notes_on_the_results": {"notes": ["Within 1.5 eV of the Fermi level the density of states, per eV and atom and averaged over about 0.1 eV, is highest (0.41) at +1.35 eV. Within 1.5 eV of the Fermi level it is lowest (0.32) at +0.40 eV."]}, "run_times": {"this_property": ["Our DFT code, r²SCAN single point with density of states (9 atoms, 324 k-points, 1,734-point k-mesh for the density of states): 10 s on 16 vCPUs (AMD EPYC)."]}}